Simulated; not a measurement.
{"material": "amorphous SiO₂/largely crystalline HfO₂ with an oxide layer of 75% Ga and 25% W", "family": "dipole layers between amorphous silica and largely crystalline hafnia", "design": {"dopant": "W", "codopant": "Ga", "share": 75}, "added_cations_1e14_per_cm2": {"Ga": 5.44, "W": 1.81}, "method": "Learned potentials made this structure. NEP89 quenched the two films, and PET-MAD relaxed them, and then, with every mass set to 25 u, melted the middle of the stack at 5000 K, held it at 3200 K for 4.5 ps, cooled it to 1400 K in 9 ps and then to 100 K, and relaxed it. r²SCAN at 500 eV (PAW, Γ point, dipole correction) then relaxed it for up to 12 steps, towards 0.12 eV/Å. Atoms tagged 0 stayed where the potentials put them, and those tagged 2 moved as one body. The undoped stacks' and crystalline oxides' values were calculated beforehand in the DFT code, with the same PAW files. A threshold shift is the vacuum step of a blank, which is the same stack with a layer of HfO₂, less this stack's.", "check_against_measurements": "This method missed its check: for six elements, differences between mean shifts were 0.32 V off, where 0.25 was allowed and predicting no change gives 0.44. That supports a large change's direction, and not its size. The other quantities are unchecked. No measured shift was compared for Ga. No measured shift was compared for W.", "limits": "There is no silicon channel, gate metal or fixed charge, and the layer was put at the interface by hand. The potentials have no explicit long-range electrostatics. PET-MAD's energies favour large dipoles more than r²SCAN's do, so it probably exaggerates differences between layers. The slab's free faces can set its gap. The melt's height is fixed by an assumed volume for each oxide, which the added thickness mostly repeats.", "note": "This is one small glass. Its step scatters from glass to glass by 0.6 to 1.2 V, depending on the layer, so only the mean of many is a prediction. A state's shares are as the DFT code divides it among the atoms, and another division would give other shares.", "zero_of_the_shifts": "The blank only adds HfO₂ to HfO₂, which should shift nothing, yet its vacuum step lies 0.26 ± 0.05 V from that of the stack with no layer, for an unknown cause. So the zero of these shifts is unsure by about that much, and those from the blank were mostly more negative than the measured ones.", "threshold_shift_of_all_cells_V": {"mean": 0.185, "standard_error": 0.071, "cells": 127, "mean_from_the_stack_with_no_layer": 0.453}, "r2SCAN": {"vacuum_step_hafnia_less_silica_eV": -1.151, "slab_gap_eV": 3.329, "highest_filled_state_shares": {"O": 0.95, "Si": 0.0, "Hf": 0.05, "Ga": 0.0, "W": 0.0}, "lowest_empty_state_shares": {"O": 0.39, "Si": 0.01, "Hf": 0.05, "Ga": 0.01, "W": 0.54}, "threshold_shift_V": 0.049, "largest_force_left_eV_per_angstrom": 0.082, "dopants": {"Ga": {"effective_coordination_number": 4.02, "oxygen_bond_angstrom": 1.859, "share_of_its_oxygens_on_Si": 0.19, "share_of_its_oxygens_on_Hf": 0.76}, "W": {"effective_coordination_number": 4.07, "oxygen_bond_angstrom": 1.81, "share_of_its_oxygens_on_Si": 0.22, "share_of_its_oxygens_on_Hf": 0.33}}, "Si_O_Si_bridges": 43, "oxygens_on_one_Si": 10, "O_O_bonds": 0}, "structure_from_the_learned_potentials": {"cell_angstrom": [10.5, 10.5, 29.0], "elements": "O Si O Si O O Si Si O Si O Si O O O O Si O O O O Si Si O O O Si O O O O O Si O O O O Si O O O O Si O O Si Si Si O O O Si O O Si O O O O O O Si Si O O O O O Si Si Si Si O O O O O Hf O Hf O Hf O O O O Hf O O O Hf O O O Hf Hf O O O O O Hf O O O Hf O O O O O Hf Hf Hf Hf Hf Hf O O Hf O O O O Hf Hf O Hf O O Hf O Hf O O O O Hf Hf Hf O O O O O Ga O Ga O O O O O W O Ga W Ga O O Ga Ga O O O O O", "tags": "11000111100000111010100001100110101010001001010000001100100111111111110012121112111122121221121111122122122212211212212221221212222211112212121111111111111111111111111", "positions_angstrom": [[3.893, 7.652, 13.165], [6.44, 2.243, 11.078], [5.775, 4.204, 5.475], [0.482, 7.724, 6.119], [7.397, 4.171, 7.485], [2.956, 3.748, 9.891], [5.696, 9.96, 10.957], [5.327, 7.336, 12.341], [6.752, 3.815, 13.937], [7.151, 4.893, 6.038], [1.87, 5.605, 8.354], [2.647, 4.184, 8.364], [4.549, 8.046, 6.376], [10.038, 4.964, 7.35], [6.814, 2.48, 9.529], [5.242, 5.444, 15.659], [6.446, 6.454, 9.714], [0.224, 9.252, 5.574], [7.542, 7.664, 9.655], [6.677, 8.81, 7.489], [5.689, 0.905, 11.637], [1.114, 0.074, 6.027], [10.056, 5.0, 5.719], [2.691, 8.866, 8.28], [0.391, 0.531, 7.395], [9.593, 3.769, 10.93], [3.581, 3.357, 11.338], [0.072, 7.45, 7.694], [1.223, 1.496, 5.246], [10.076, 5.988, 9.805], [0.223, 1.522, 11.913], [8.544, 4.627, 5.214], [2.783, 9.305, 9.809], [0.797, 4.043, 5.238], [2.866, 1.968, 11.761], [3.434, 2.932, 5.53], [6.882, 10.108, 9.863], [5.918, 7.465, 7.008], [4.088, 4.281, 7.629], [10.306, 6.548, 5.236], [2.773, 5.595, 14.854], [8.363, 1.619, 7.58], [0.286, 5.98, 8.375], [7.453, 5.228, 10.151], [2.669, 10.062, 6.08], [6.467, 5.276, 14.544], [9.507, 0.617, 8.202], [7.537, 9.067, 8.835], [5.611, 6.534, 8.3], [2.092, 7.518, 6.067], [8.942, 9.605, 8.307], [4.738, 3.371, 6.433], [7.955, 2.046, 11.736], [9.652, 1.332, 9.667], [7.131, 2.637, 7.97], [1.788, 3.089, 7.492], [8.946, 6.209, 12.108], [5.706, 2.26, 7.203], [6.842, 6.506, 6.071], [5.224, 3.314, 11.342], [4.337, 9.667, 10.167], [9.466, 2.138, 11.057], [2.663, 4.227, 13.986], [5.319, 6.621, 10.887], [3.156, 4.47, 12.449], [9.91, 8.726, 11.156], [5.985, 8.804, 12.083], [1.869, 0.114, 10.176], [1.71, 0.83, 11.656], [8.984, 5.249, 10.734], [1.808, 2.898, 5.854], [3.081, 8.616, 6.714], [10.3, 6.706, 15.576], [2.018, 8.938, 23.782], [10.234, 3.008, 18.84], [5.518, 8.935, 23.778], [3.415, 5.136, 17.971], [1.508, 4.152, 18.485], [8.777, 7.876, 19.858], [3.769, 2.538, 23.344], [0.38, 0.124, 17.946], [10.484, 6.705, 19.753], [7.68, 4.964, 18.048], [1.144, 3.637, 14.006], [3.771, 4.008, 21.953], [7.27, 4.006, 21.962], [4.205, 3.811, 16.538], [2.027, 6.494, 23.726], [1.912, 5.584, 20.052], [0.268, 4.01, 21.965], [7.268, 2.533, 23.348], [2.697, 8.297, 16.25], [3.855, 10.49, 17.956], [9.018, 6.494, 23.733], [3.627, 1.296, 19.66], [0.32, 1.244, 19.638], [0.461, 8.235, 18.507], [9.057, 9.103, 13.731], [6.066, 2.983, 16.386], [2.022, 3.686, 23.773], [7.272, 1.281, 21.762], [3.935, 6.305, 19.581], [3.777, 6.536, 21.767], [0.261, 1.284, 21.767], [3.671, 3.187, 14.75], [5.521, 5.125, 22.25], [0.266, 9.256, 21.968], [7.271, 6.534, 21.771], [8.696, 9.611, 16.322], [3.767, 9.256, 21.961], [9.016, 3.685, 23.782], [0.353, 2.637, 15.459], [3.962, 7.192, 15.245], [3.77, 7.787, 23.354], [2.11, 9.3, 17.846], [0.268, 7.789, 23.361], [9.018, 5.126, 22.257], [2.028, 0.041, 20.025], [5.52, 1.242, 23.714], [7.268, 7.786, 23.358], [3.767, 1.281, 21.762], [9.239, 0.033, 20.002], [7.27, 9.253, 21.963], [5.52, 6.492, 23.727], [9.176, 9.3, 18.375], [0.267, 2.538, 23.352], [2.067, 2.625, 19.691], [5.519, 10.37, 22.244], [0.27, 6.536, 21.776], [9.016, 8.937, 23.786], [2.017, 10.373, 22.25], [5.516, 3.684, 23.774], [7.329, 6.321, 19.539], [5.629, 8.208, 15.536], [8.422, 7.297, 17.54], [9.062, 5.331, 20.2], [2.017, 1.246, 23.718], [9.017, 10.373, 22.251], [6.048, 1.291, 17.585], [2.021, 5.126, 22.252], [6.64, 9.75, 17.902], [9.014, 1.243, 23.725], [5.284, 0.091, 20.075], [5.574, 5.244, 20.142], [0.084, 5.582, 18.02], [7.12, 2.322, 14.943], [0.672, 0.715, 15.244], [8.601, 3.407, 18.083], [6.385, 0.658, 15.609], [1.876, 3.224, 16.766], [3.272, 8.157, 19.059], [7.818, 5.851, 15.237], [2.001, 10.186, 12.766], [9.141, 5.923, 16.548], [0.894, 7.512, 13.128], [9.544, 0.001, 14.948], [9.733, 7.857, 12.593], [5.074, 9.178, 18.871], [4.497, 2.504, 18.259], [5.672, 7.467, 19.086], [6.854, 9.378, 16.05], [2.336, 8.449, 12.442], [7.764, 1.837, 18.218], [2.384, 8.036, 10.707], [6.074, 6.353, 13.374], [8.872, 1.776, 14.824], [9.426, 3.935, 16.37]]}, "structure_after_r2SCAN": {"cell_angstrom": [10.5, 10.5, 29.0], "elements": "O Si O Si O O Si Si O Si O Si O O O O Si O O O O Si Si O O O Si O O O O O Si O O O O Si O O O O Si O O Si Si Si O O O Si O O Si O O O O O O Si Si O O O O O Si Si Si Si O O O O O Hf O Hf O Hf O O O O Hf O O O Hf O O O Hf Hf O O O O O Hf O O O Hf O O O O O Hf Hf Hf Hf Hf Hf O O Hf O O O O Hf Hf O Hf O O Hf O Hf O O O O Hf Hf Hf O O O O O Ga O Ga O O O O O W O Ga W Ga O O Ga Ga O O O O O", "tags": "11000111100000111010100001100110101010001001010000001100100111111111110012121112111122121221121111122122122212211212212221221212222211112212121111111111111111111111111", "positions_angstrom": [[3.883, 7.631, 13.14], [6.438, 2.228, 11.078], [5.775, 4.204, 5.475], [0.482, 7.724, 6.119], [7.397, 4.171, 7.485], [2.945, 3.721, 9.876], [5.7, 9.94, 10.974], [5.316, 7.31, 12.339], [6.666, 3.723, 13.9], [7.151, 4.893, 6.038], [1.87, 5.605, 8.354], [2.647, 4.184, 8.364], [4.549, 8.046, 6.376], [10.038, 4.964, 7.35], [6.819, 2.475, 9.528], [5.161, 5.342, 15.619], [6.451, 6.452, 9.712], [0.224, 9.252, 5.574], [7.546, 7.661, 9.648], [6.677, 8.81, 7.489], [5.705, 0.887, 11.653], [1.114, 0.074, 6.027], [10.056, 5.0, 5.719], [2.691, 8.866, 8.28], [0.391, 0.531, 7.395], [9.589, 3.756, 10.924], [3.571, 3.336, 11.321], [0.072, 7.45, 7.694], [1.223, 1.496, 5.246], [10.073, 5.975, 9.801], [0.22, 1.505, 11.907], [8.544, 4.627, 5.214], [2.782, 9.294, 9.813], [0.797, 4.043, 5.238], [2.865, 1.947, 11.755], [3.434, 2.932, 5.53], [6.872, 10.096, 9.865], [5.918, 7.465, 7.008], [4.088, 4.281, 7.629], [10.306, 6.548, 5.236], [2.689, 5.574, 14.776], [8.363, 1.619, 7.58], [0.286, 5.98, 8.375], [7.456, 5.224, 10.146], [2.669, 10.062, 6.08], [6.393, 5.183, 14.514], [9.507, 0.617, 8.202], [7.537, 9.067, 8.835], [5.611, 6.534, 8.3], [2.092, 7.518, 6.067], [8.942, 9.605, 8.307], [4.738, 3.371, 6.433], [7.955, 2.03, 11.726], [9.658, 1.325, 9.664], [7.131, 2.637, 7.97], [1.788, 3.089, 7.492], [8.958, 6.171, 12.119], [5.706, 2.26, 7.203], [6.842, 6.506, 6.071], [5.212, 3.291, 11.319], [4.334, 9.649, 10.195], [9.468, 2.127, 11.054], [2.598, 4.198, 13.93], [5.318, 6.621, 10.873], [3.129, 4.454, 12.409], [9.938, 8.68, 11.167], [5.994, 8.776, 12.092], [1.868, 0.104, 10.173], [1.708, 0.815, 11.654], [8.985, 5.238, 10.734], [1.808, 2.898, 5.854], [3.081, 8.616, 6.714], [10.219, 6.585, 15.506], [1.954, 8.771, 23.74], [10.175, 2.879, 18.794], [5.454, 8.769, 23.736], [3.357, 5.008, 17.937], [1.443, 4.022, 18.445], [8.709, 7.727, 19.818], [3.704, 2.372, 23.302], [0.324, 0.002, 17.909], [10.409, 6.558, 19.721], [7.616, 4.846, 17.996], [1.082, 3.6, 13.928], [3.707, 3.841, 21.912], [7.206, 3.84, 21.92], [4.132, 3.692, 16.503], [1.962, 6.328, 23.685], [1.846, 5.428, 20.015], [0.203, 3.844, 21.924], [7.203, 2.367, 23.307], [2.666, 8.204, 16.245], [3.776, 10.371, 17.927], [8.953, 6.327, 23.692], [3.565, 1.154, 19.624], [0.256, 1.114, 19.598], [0.408, 8.102, 18.508], [9.021, 9.05, 13.722], [5.98, 2.856, 16.329], [1.957, 3.52, 23.732], [7.208, 1.115, 21.721], [3.868, 6.17, 19.552], [3.712, 6.37, 21.726], [0.196, 1.118, 21.726], [3.59, 3.148, 14.695], [5.456, 4.959, 22.208], [0.201, 9.09, 21.927], [7.207, 6.368, 21.73], [8.659, 9.53, 16.31], [3.702, 9.089, 21.92], [8.952, 3.519, 23.74], [0.295, 2.589, 15.376], [3.916, 7.114, 15.215], [3.705, 7.621, 23.313], [2.044, 9.178, 17.844], [0.204, 7.623, 23.32], [8.954, 4.96, 22.216], [1.961, -0.101, 19.986], [5.455, 1.076, 23.672], [7.204, 7.62, 23.316], [3.703, 1.115, 21.721], [9.178, -0.105, 19.966], [7.206, 9.087, 21.922], [5.455, 6.325, 23.686], [9.128, 9.164, 18.348], [0.202, 2.372, 23.31], [2.0, 2.477, 19.629], [5.455, 10.203, 22.203], [0.206, 6.37, 21.735], [8.952, 8.771, 23.744], [1.952, 10.207, 22.209], [5.451, 3.518, 23.733], [7.253, 6.176, 19.502], [5.589, 8.11, 15.495], [8.368, 7.19, 17.494], [8.99, 5.181, 20.154], [1.952, 1.08, 23.677], [8.952, 10.207, 22.21], [5.987, 1.172, 17.533], [1.957, 4.96, 22.21], [6.549, 9.635, 17.838], [8.95, 1.077, 23.683], [5.217, -0.066, 20.038], [5.511, 5.107, 20.096], [0.017, 5.46, 17.975], [7.044, 2.22, 14.892], [0.626, 0.673, 15.191], [8.545, 3.294, 18.038], [6.35, 0.544, 15.547], [1.804, 3.137, 16.703], [3.218, 8.016, 19.033], [7.742, 5.733, 15.222], [1.996, 10.172, 12.759], [9.081, 5.812, 16.513], [0.908, 7.492, 13.15], [9.491, -0.047, 14.95], [9.744, 7.818, 12.608], [5.007, 9.04, 18.812], [4.435, 2.364, 18.218], [5.608, 7.329, 19.041], [6.823, 9.276, 15.995], [2.328, 8.437, 12.433], [7.707, 1.721, 18.154], [2.368, 8.023, 10.698], [6.038, 6.286, 13.349], [8.806, 1.705, 14.772], [9.37, 3.83, 16.328]]}, "run_times": ["melt and quench of 2 cells with the learned potential PET-MAD, 64 runs (167 atoms): 2,090 to 6,713 s each on 4 vCPUs (AMD EPYC, Intel Xeon).", "r²SCAN relaxation, 127 runs (167 atoms): 114 to 1,337 s each on 16 vCPUs (AMD EPYC, Intel Xeon).", "HSE06 single point, 4 runs (167 atoms): 432 to 1,443 s each on 16 vCPUs (AMD EPYC, Intel Xeon)."]}